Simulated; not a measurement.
{"formula": "Gd3WO6(BO3)", "space_group": "P6_3", "property": "electric field gradients and quadrupole couplings", "method": {"name": "r²SCAN", "program": "dft", "known_error": "In our tests on 74 crystals, none a known magnet or with a U, 83 quadrupole couplings lay typically 10% from the measured ones, but small ones can be far off, and in four salts with nearly degenerate d orbitals Fe's Mössbauer splittings were mostly 1.6 to 3 times too large."}, "notes": ["The gradients are for atoms at rest. Vzz is the tensor's principal value of largest size. A coupling is the size of eQVzz/h, for the isotope's tabulated quadrupole moment Q (Stone, IAEA, INDC(NDS)-0833, 2021). A site's number counts its element's sites in the structure's order.", "Spin–orbit coupling is left out, which can move the gradients at and beside Gd and W. In our tests it moved some heavy elements' by next to nothing, and Bi's in Bi₂Se₃ by over half.", "The gradient at Gd is less sure than the known error says: in our tests on three metals, Gd's was 0.4 to 1.6 times the measured one.", "We haven't compared a gradient at W with measurement, so the known error doesn't cover it.", "The gradients are those of the magnetic state, whose order, uneven filling of the orbitals or slight distortion can give a site a gradient or an asymmetry that the structure's symmetry forbids. Where it makes a site's atoms differ, the largest is given. An NQR line leaves out the hyperfine field of that order, which would split it.", "The remaining notes are on the crystal's structure and ground state.", "In a wide-gap oxide of Ti, V, Nb, Ta, Mo or W, the gap in r²SCAN is typically 0 to 15% below the measured edge of absorption, by our tests.", "r²SCAN can choose the wrong magnetic order, or give one to a crystal that really has none."], "caution": "Some of these results are doubtful; see the notes after them.", "values": {"sites": {"Gd": {"Vzz_1e21_V_per_m2": -15.2, "asymmetry": 0.31, "isotope": "155Gd", "quadrupole_coupling_size_MHz": 467, "highest_NQR_line_MHz": 237}, "W": {"Vzz_1e21_V_per_m2": -26.1, "asymmetry": 0.0}, "B": {"Vzz_1e21_V_per_m2": 2.74, "asymmetry": 0.0, "Vzz_axis": "along c", "isotope": "11B", "quadrupole_coupling_size_MHz": 2.68, "highest_NQR_line_MHz": 1.34}, "O1": {"Vzz_1e21_V_per_m2": 3.97, "asymmetry": 1.0, "isotope": "17O", "quadrupole_coupling_size_MHz": 2.46, "highest_NQR_line_MHz": 0.651}, "O2": {"Vzz_1e21_V_per_m2": -3.06, "asymmetry": 0.41, "isotope": "17O", "quadrupole_coupling_size_MHz": 1.89, "highest_NQR_line_MHz": 0.551}, "O3": {"Vzz_1e21_V_per_m2": -2.88, "asymmetry": 0.88, "isotope": "17O", "quadrupole_coupling_size_MHz": 1.78, "highest_NQR_line_MHz": 0.481}}}, "structure": {"cell": {"a": 8.555, "c": 5.414}, "sites": [["Gd", "6c", 0.083, 0.3583, 0], ["W", "2b", "1/3", "2/3", 0.4585], ["B", "2a", 0, 0, 0.3376], ["O", "6c", 0.0507, 0.1793, 0.3465], ["O", "6c", 0.1353, 0.619, 0.2282], ["O", "6c", 0.1988, 0.7312, 0.6648]], "relaxed_in": "r²SCAN", "starting_structure": "a calculated one from the Materials Project"}, "ground_state": {"method": "r²SCAN", "program": "dft", "energy_above_hull_meV_per_atom": 0, "magnetic_order": "ferrimagnetic", "kind_of_order_is_decided_in_this_method": false}, "notes_on_the_results": {"notes": ["By Löwdin's projections, B's p orbital along the axis of Vzz holds 0.55 electrons, and the two across it 0.66 each on average. These counts move charge from anions to cations, so they compare only between sites with like neighbours, and to about 0.03 electron. In our tests an imbalance of under 0.2 electron followed the gradient poorly.", "Where the asymmetry is near 1, Vzz's sign and axis say little.", "The remaining notes are on the crystal's structure and ground state.", "The magnetic order is undecided, since the lowest states are too close to rank with confidence.", "The gap depends on the order: in r²SCAN and on the same k-points, another state, with opposed spins and no net moment, has a gap that is 0.07 eV wider."]}, "run_times": {"this_property": ["r²SCAN single point with electric field gradients (28 atoms, 252 k-points, spin-polarised): 3.6 min on 16 vCPUs (AMD EPYC).", "r²SCAN single point (28 atoms, 252 k-points, spin-polarised): 5.1 min on 16 vCPUs (AMD EPYC).", "Together these used 2.3 vCPU-hours."]}}